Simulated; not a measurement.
{"formula": "Mg3Al2Si3O12", "space_group": "Ia-3d", "property": "the optical frequencies, with the atoms that move in each", "method": {"name": "lattice dynamics at Γ, starting from the crystal as relaxed in rVV10", "program": "VASP 6.6.1", "run_in": "rVV10", "as_run": ["VASP calculated the vibrations at Γ from displacements in rVV10, for the relaxed crystal."], "in_general": "The harmonic frequencies at the zone centre of the primitive cell are calculated in the ground state's own method and magnetic order, for a metal or an insulator. They leave out the longitudinal shift, anharmonicity and the rest of the zone, so they can't show that a crystal is stable. Against 15 or more crystals' measurements, r²SCAN's and HSE06's highest frequency was typically 2 or 3% off, more if soft. Our DFT code gives the force constants, or VASP the forces on displaced atoms, from which our own scripts take them. The scripts impose the crystal's symmetry and the acoustic sum rule, and find the modes."}, "notes": ["VASP calculated the vibrations at Γ from displacements in rVV10, for the relaxed crystal."], "values": {"lowest_optical_vibration_at_Γ_in_cm⁻¹": 115, "highest_vibration_at_Γ_without_the_longitudinal_shift_in_cm⁻¹": 1009}, "structure": {"cell": {"a": 11.578}, "sites": [["Mg", "24c", 0.125, 0, 0.25], ["Al", "16a", 0, 0, 0], ["Si", "24d", 0.375, 0, 0.25], ["O", "96h", 0.0326, 0.5508, 0.3466]], "relaxed_in": "rVV10", "starting_structure": "a measured one from the Crystallography Open Database"}, "notes_on_the_results": {"notes": ["Optical vibrations at Γ in cm⁻¹, each with the element that has the largest share of its kinetic energy: 115 (×3, 79% Mg), 120 (×3, 70% Mg), 123 (×3, 93% Mg), 133 (×3, 57% O), 135 (74% O), 154 (×3, 89% Mg), 163 (×3, 58% Mg), 167 (×3, 77% O), 181 (×3, 80% Mg), 190 (×3, 51% O), 200 (×3, 50% Mg), 200 (×3, 64% O), 201 (×2, 43% Mg), 201 (×2, 58% O), 208 (×3, 60% O), 215 (×3, 50% O), 226 (57% Mg), 248 (×3, 44% O), 255 (×3, 81% O), 257 (×3, 83% Mg), 266 (×3, 83% O), 277 (×3, 41% O), 278 (×3, 66% O), 288 (×2, 71% Mg), 298 (×2, 99% O), 298 (69% O), 300 (83% Mg), 301 (54% O), 307 (×3, 64% O), 314 (×3, 84% Mg), 323 (×3, 42% Mg), 324 (×3, 57% O), 327 (×2, 64% O), 328 (×3, 70% O), 329 (×3, 63% O), 331 (×3, 80% O), 335 (×2, 68% O), 336 (×3, 75% O), 345 (100% O), 358 (54% O), 359 (×2, 76% O), 360 (×2, 79% O), 363 (×3, 58% O), 364 (×3, 86% O), 369 (×3, 75% O), 375 (86% O), 385 (×3, 64% O), 401 (×3, 43% Al), 408 (×2, 51% O), 425 (80% O), 430 (×3, 61% O), 432 (×3, 59% Al), 442 (66% O), 455 (×3, 85% O), 455 (×3, 93% O), 468 (×3, 89% O), 478 (×3, 74% O), 480 (×2, 54% O), 482 (×3, 74% O), 491 (×3, 72% O), 491 (70% Al), 496 (×2, 98% O), 506 (×3, 47% Al), 514 (×3, 45% O), 529 (×2, 78% O), 533 (100% O), 549 (×3, 86% O), 556 (61% O), 557 (×3, 47% O), 571 (×3, 91% O), 601 (×2, 73% O), 606 (×3, 69% O), 616 (×3, 79% O), 617 (×3, 64% O), 627 (×2, 61% O), 639 (×3, 60% O), 680 (67% O), 803 (×3, 62% O), 817 (×3, 58% O), 819 (×2, 100% O), 821 (×3, 60% O), 825 (×3, 76% O), 838 (×3, 94% O), 850 (×3, 58% O), 851 (×3, 62% O), 862 (98% O), 862 (×2, 91% O), 863 (×3, 67% O), 876 (100% O), 886 (×2, 57% O), 887 (×2, 54% O), 903 (×3, 71% O), 920 (×3, 61% O), 920 (×3, 68% O), 974 (65% O), 989 (58% O), 1009 (×3, 62% O). In a polar crystal these are the transverse frequencies.", "Each element's frequency in cm⁻¹, if one of its atoms moved in every primitive cell, all in step, with the other atoms held, as a root mean square over sites and directions: Mg 254, Al 440, Si 630 and O 551. The root mean square of all the frequencies at Γ, with the three acoustic ones as zero, is 520 cm⁻¹."]}, "run_times": {"this_calculation": ["VASP, rVV10 forces in one displaced cell for Γ phonons, 16 runs (80 atoms, 3×3×3 k-mesh): 20 to 36 min each on 16 vCPUs, summing to 7.7 h."]}}